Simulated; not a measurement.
{"formula": "NaLaCo4P4", "space_group": "P4/mmm", "property": "plasma frequency and Fermi velocity", "method": {"name": "r²SCAN", "program": "The DFT code and BoltzTraP2 26.3.1", "known_error": "In our tests on 28 metals, its plasma frequencies missed the measured ones by 13% in the median and were mostly too high, most of all in the magnets Fe and FeSn, at 1.7 and 2.6 times the measured."}, "notes": ["BoltzTraP2 interpolated the bands from 140 irreducible k-points. The sums over the Fermi surface are at 300 K, without spin–orbit coupling. The plasma frequency is Drude's, unscreened. All electrons are taken to have one mean free path λ, which isn't calculated. Correlations that make electrons heavier are left out.", "These are the figures of the magnetic order that is given, and can change much with that order.", "The remaining notes are on the crystal's structure and ground state.", "r²SCAN puts the magnetic metals Cr, Fe and Co too low in energy beside many of their compounds, so one that has been made can seem unstable, most of all where that element is among its competing phases.", "r²SCAN can give a metal moments that are too large, or that the real one lacks, and can choose the wrong order."], "caution": "The crystal's structure or ground state is in some doubt; see the notes after the results.", "values": {"plasma_frequency_eV": 3.85, "rms_fermi_velocity_1e5_m_per_s": 3.98, "resistivity_times_mean_free_path_1e-16_ohm_m2": 14.0, "lowest_plasma_frequency_eV": 3.33, "highest_plasma_frequency_eV": 4.09, "resistivity_times_mean_free_path_along_best_axis_1e-16_ohm_m2": 12.4, "resistivity_times_mean_free_path_along_worst_axis_1e-16_ohm_m2": 19.1, "spin_polarisation_of_current_percent": 21}, "structure": {"cell": {"a": 3.775, "c": 10.278}, "sites": [["Na", "1a", 0, 0, 0], ["La", "1d", 0.5, 0.5, 0.5], ["Co", "4i", 0, 0.5, 0.228], ["P", "2g", 0, 0, 0.3368], ["P", "2h", 0.5, 0.5, 0.1178]], "relaxed_in": "r²SCAN", "starting_structure": "a calculated one, made by putting other elements into a structure from the Materials Project or the Crystallography Open Database and relaxing it with the learned potential PET-OMat"}, "ground_state": {"method": "r²SCAN", "program": "dft", "energy_above_hull_meV_per_atom": 8, "magnetic_order": "ferromagnetic", "kind_of_order_is_decided_in_this_method": false}, "notes_on_the_results": {"notes": ["The plasma frequency is 4.09 eV in the ab plane and 3.33 along c, with a root mean square of 3.85.", "The resistivity times λ is 12.4 × 10⁻¹⁶ Ω m² in the ab plane and 19.1 along c, with a harmonic mean of 14.0.", "The mean plasma frequency is 2.99 eV for the majority spin and 2.43 eV for the minority spin, which add in squares. In these sums the two spins have 0.29 and 0.23 states per eV and atom, with root-mean-square velocities of 4.14 and 3.77 × 10⁵ m/s. With one relaxation time, the current's spin polarisation is 21%, in favour of the majority spin.", "The remaining notes are on the crystal's structure and ground state.", "The magnetic order is undecided, since the lowest states are too close to rank with confidence."]}, "run_times": {"this_property": ["r²SCAN single point with band energies, 3 runs (10 atoms, 784 k-points, spin-polarised): from 8 s (bands at 140 k-points) to 31 s (bands at 320 k-points) on 16 vCPUs, summing to 48 s.", "BoltzTraP2, band interpolation and Boltzmann transport, 2 runs (10 atoms, 16 bands): 7 s (60 irreducible k-points) and 8 s (140 irreducible k-points) on 4 vCPUs (AMD EPYC).", "Together these used 14 vCPU-minutes."]}}